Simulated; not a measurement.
{"series": "TaI5* + Si* → TaI4* + SiI* on TaSi₂(10-12)", "what_changes": "the layer that covers the face", "about": "These values are gathered from the members' own records, and the series may have further members that aren't given here. A pair of members is compared in the methods that have both. The methods disagree on it if two put it in opposite orders, each by more than any stated margin, and it's otherwise too close to tell if one is within that margin. Signs are counted likewise. A percentage is null where the mean size is within the margin. Agreement between methods doesn't show that they're right.", "quantities": [{"quantity": "the top above the reactants, in eV", "methods_and_checks": ["Plane-wave PAW DFT. rev-vdW-DF2 made the structures and vibrations, from starts that learned potentials proposed, and r²SCAN+rVV10, optB88-vdW and RPBE are single points on those structures. optB88-vdW is close kin to rev-vdW-DF2, so their agreement shows little. RPBE has no dispersion, so it binds large fragments too weakly, to the slab and to each other. A star marks what is adsorbed. Energies are electronic, with no zero-point energy unless they say so. PET-MAD ran with D3 dispersion. A covered cell keeps its whole layer, and no barrier to getting through that is counted. Against 15 barriers of small molecules on Ru, Rh, Ir and NiAl, derived from measurements (three are those of functionals that match molecular beams, one of them RPBE), the mean absolute error was 0.41 eV (46% of the mean size) in rev-vdW-DF2, 0.50 (55%) in r²SCAN+rVV10, 0.35 (39%) in optB88-vdW and 0.16 (18%) in RPBE. On average rev-vdW-DF2 put the 7 from the gas 0.56 eV (77%) too low, the 5 splittings on the surface 0.29 eV (31%) too low and the 3 recombinations 0.28 eV (22%) too high. In rev-vdW-DF2, 29 differences between them of over 0.2 eV (0.87 on average) were 58% off, and 86% had the right sign. So rev-vdW-DF2 missed our pass mark (0.2 eV and 25%, with differences under 50% off and 85% right in sign). RPBE met it. Trends between faces are barely tested. No measured case had a halogen, a precursor or a large ligand, or was on Mo or a silicide. That check is of clean faces. Among spectators only two values were checked, water's binding among O on Ru and CO's barrier to burning among O on Rh (with 0.44 of a layer, against the measured 0.5), and the mean absolute error was 0.18 eV (20% of the mean size) in rev-vdW-DF2, 0.33 (37%) in r²SCAN+rVV10, 0.18 (21%) in optB88-vdW and 0.27 (30%) in RPBE. These are too few for a pass."], "members": [{"member": "none", "r²SCAN+rVV10": 0.94, "optB88-vdW": 0.92, "RPBE": 0.9}, {"member": "Si*, 18 in the cell, or 11.8 a nm²", "note": "Its own record lists doubts.", "rev-vdW-DF2": 0.87, "r²SCAN+rVV10": 1.08, "optB88-vdW": 0.84, "RPBE": 0.69}]}]}